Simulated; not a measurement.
{"formula": "Hg2WO4", "space_group": "C2/c", "property": "infrared spectrum", "method": {"name": "r²SCAN, from the harmonic vibrations at Γ and the Born charges", "program": "dft", "known_error": "In our tests of r²SCAN on 200 measured infrared and Raman lines of 41 crystals, half of the frequencies were within 1.6% and nine in ten within 7%, soft ones worst, but no intensity was compared with a measurement."}, "notes": ["By symmetry, the optical modes are 10Ag + 11Bg, seen in Raman spectra alone; and 9Au + 9Bu, seen in infrared spectra alone.", "Only a few kinds of bond are examined in naming a mode's motion, so it may also stretch others.", "The lines are at their harmonic, transverse frequencies. Stability away from Γ wasn't calculated. Intensities are areas, averaged over directions and for a mole of the formula as it's written. A relative one has the largest as 100, and is null where symmetry forbids the line. Brackets give the direction of the field that is absorbed. Only the main shares of the kinetic energy are given.", "The values leave out spin–orbit coupling.", "The remaining notes are on the crystal's structure and ground state.", "The gap in r²SCAN is typically 20 to 30% too narrow, by our tests."], "structure": {"cell": {"a": 8.793, "b": 11.67, "c": 4.934, "beta": 114.98}, "sites": [["Hg", "8f", 0.1416, 0.1109, 0.4785], ["W", "4e", 0, 0.5981, 0.25], ["O", "8f", 0.1328, 0.4514, 0.1496], ["O", "8f", 0.1426, 0.3075, 0.7018]], "relaxed_in": "r²SCAN", "starting_structure": "a calculated one from the Materials Project"}, "values": {"infrared_active_lines": 18, "strongest_line_cm-1": 573, "its_intensity_km_per_mol": 3152, "total_intensity_km_per_mol": 7510, "highest_polar_longitudinal_frequency_cm-1": 919, "lines": [{"frequency_cm-1": 44, "symmetry": "Bg", "relative_intensity": null, "raman_active": true, "kinetic_energy": "Hg 90%"}, {"frequency_cm-1": 45, "symmetry": "Bu (⊥ b)", "relative_intensity": 0, "raman_active": false, "kinetic_energy": "Hg 92%"}, {"frequency_cm-1": 52, "symmetry": "Bg", "relative_intensity": null, "raman_active": true, "kinetic_energy": "Hg 94%"}, {"frequency_cm-1": 52, "symmetry": "Au (∥ b)", "relative_intensity": 0, "raman_active": false, "kinetic_energy": "Hg 78%, W 17%"}, {"frequency_cm-1": 53, "symmetry": "Ag", "relative_intensity": null, "raman_active": true, "kinetic_energy": "Hg 100%"}, {"frequency_cm-1": 62, "symmetry": "Ag", "relative_intensity": null, "raman_active": true, "kinetic_energy": "Hg 95%"}, {"frequency_cm-1": 65, "symmetry": "Bg", "relative_intensity": null, "raman_active": true, "kinetic_energy": "Hg 78%, W 19%"}, {"frequency_cm-1": 71, "symmetry": "Au (∥ b)", "relative_intensity": 1, "raman_active": false, "kinetic_energy": "Hg 59%, W 27%"}, {"frequency_cm-1": 71, "symmetry": "Bu (⊥ b)", "relative_intensity": 2, "raman_active": false, "kinetic_energy": "Hg 45%, W 39%, O 16%"}, {"frequency_cm-1": 99, "symmetry": "Bg", "relative_intensity": null, "raman_active": true, "kinetic_energy": "W 50%, Hg 33%, O 17%", "motion": "shifts WO₄ groups"}, {"frequency_cm-1": 125, "symmetry": "Bu (⊥ b)", "relative_intensity": 5, "raman_active": false, "kinetic_energy": "O 40%, W 31%, Hg 29%"}, {"frequency_cm-1": 155, "symmetry": "Ag", "relative_intensity": null, "raman_active": true, "kinetic_energy": "W 76%, O 17%", "motion": "shifts WO₄ groups"}, {"frequency_cm-1": 155, "symmetry": "Bg", "relative_intensity": null, "raman_active": true, "kinetic_energy": "O 60%, W 39%"}, {"frequency_cm-1": 166, "symmetry": "Bu (⊥ b)", "relative_intensity": 1, "raman_active": false, "kinetic_energy": "O 85%", "motion": "turns WO₄ groups"}, {"frequency_cm-1": 182, "symmetry": "Au (∥ b)", "relative_intensity": 0, "raman_active": false, "kinetic_energy": "Hg 62%, O 38%"}, {"frequency_cm-1": 184, "symmetry": "Ag", "relative_intensity": null, "raman_active": true, "kinetic_energy": "Hg 50%, O 49%"}, {"frequency_cm-1": 190, "symmetry": "Bg", "relative_intensity": null, "raman_active": true, "kinetic_energy": "O 66%, W 30%", "motion": "turns WO₄ groups"}, {"frequency_cm-1": 199, "symmetry": "Au (∥ b)", "relative_intensity": 0, "raman_active": false, "kinetic_energy": "O 61%, Hg 36%"}, {"frequency_cm-1": 203, "symmetry": "Ag", "relative_intensity": null, "raman_active": true, "kinetic_energy": "O 47%, Hg 46%"}, {"frequency_cm-1": 251, "symmetry": "Bu (⊥ b)", "relative_intensity": 15, "raman_active": false, "kinetic_energy": "O 77%, W 21%", "motion": "bends WO₄ groups"}, {"frequency_cm-1": 264, "symmetry": "Bg", "relative_intensity": null, "raman_active": true, "kinetic_energy": "O 82%, W 18%", "motion": "turns WO₄ groups"}, {"frequency_cm-1": 271, "symmetry": "Bu (⊥ b)", "relative_intensity": 2, "raman_active": false, "kinetic_energy": "O 84%"}, {"frequency_cm-1": 307, "symmetry": "Bg", "relative_intensity": null, "raman_active": true, "kinetic_energy": "O 81%, W 18%", "motion": "bends WO₄ groups"}, {"frequency_cm-1": 308, "symmetry": "Ag", "relative_intensity": null, "raman_active": true, "kinetic_energy": "O 99%", "motion": "bends WO₄ groups"}, {"frequency_cm-1": 353, "symmetry": "Au (∥ b)", "relative_intensity": 11, "raman_active": false, "kinetic_energy": "O 85%", "motion": "bends WO₄ groups"}, {"frequency_cm-1": 363, "symmetry": "Ag", "relative_intensity": null, "raman_active": true, "kinetic_energy": "O 96%", "motion": "bends WO₄ groups"}, {"frequency_cm-1": 373, "symmetry": "Au (∥ b)", "relative_intensity": 0, "raman_active": false, "kinetic_energy": "O 99%", "motion": "bends WO₄ groups"}, {"frequency_cm-1": 377, "symmetry": "Bu (⊥ b)", "relative_intensity": 13, "raman_active": false, "kinetic_energy": "O 97%", "motion": "bends WO₄ groups"}, {"frequency_cm-1": 415, "symmetry": "Au (∥ b)", "relative_intensity": 4, "raman_active": false, "kinetic_energy": "O 95%", "motion": "bends WO₄ groups"}, {"frequency_cm-1": 458, "symmetry": "Bg", "relative_intensity": null, "raman_active": true, "kinetic_energy": "O 99%", "motion": "bends WO₄ groups"}, {"frequency_cm-1": 490, "symmetry": "Ag", "relative_intensity": null, "raman_active": true, "kinetic_energy": "O 99%", "motion": "bends WO₄ groups"}, {"frequency_cm-1": 573, "symmetry": "Bu (⊥ b)", "relative_intensity": 100, "raman_active": false, "kinetic_energy": "O 90%", "motion": "stretches W–O antisymmetrically"}, {"frequency_cm-1": 672, "symmetry": "Bg", "relative_intensity": null, "raman_active": true, "kinetic_energy": "O 97%", "motion": "stretches W–O antisymmetrically"}, {"frequency_cm-1": 693, "symmetry": "Ag", "relative_intensity": null, "raman_active": true, "kinetic_energy": "O 96%", "motion": "stretches W–O"}, {"frequency_cm-1": 696, "symmetry": "Au (∥ b)", "relative_intensity": 18, "raman_active": false, "kinetic_energy": "O 94%", "motion": "stretches W–O antisymmetrically"}, {"frequency_cm-1": 796, "symmetry": "Bu (⊥ b)", "relative_intensity": 53, "raman_active": false, "kinetic_energy": "O 89%", "motion": "stretches W–O antisymmetrically"}, {"frequency_cm-1": 815, "symmetry": "Bg", "relative_intensity": null, "raman_active": true, "kinetic_energy": "O 90%", "motion": "stretches W–O antisymmetrically"}, {"frequency_cm-1": 893, "symmetry": "Au (∥ b)", "relative_intensity": 12, "raman_active": false, "kinetic_energy": "O 98%", "motion": "stretches W–O"}, {"frequency_cm-1": 909, "symmetry": "Ag", "relative_intensity": null, "raman_active": true, "kinetic_energy": "O 96%", "motion": "stretches W–O"}]}, "ground_state": {"method": "r²SCAN", "program": "dft", "energy_above_hull_meV_per_atom": 0, "magnetic_order": "none"}, "notes_on_the_results": {"notes": ["The Born charges, as means over directions and each element's atoms, are 1.92 for Hg, 6.38 for W and −2.56 for O. A line's dipole needn't follow from the mean Born charges, since their principal values run from 1.38 to 2.79 for Hg, from 5.09 to 7.52 for W and from −5.12 to −0.86 for O.", "The remaining notes are on the crystal's structure and ground state.", "An estimate puts this formula's other structure higher. It rests on a stored DFT result in the DFT code's r²SCAN+rVV10, shifted by a fit to the scale of the DFT code's r²SCAN. Only the shift depends on a structure that a learned potential relaxed."]}, "run_times": {"this_property": ["r²SCAN DFPT Γ-point phonons, permittivity and Born charges with their ground state (14 atoms, 72 k-points, further k-points of its own for the field's response): 66 s on 16 vCPUs (AMD EPYC)."]}}